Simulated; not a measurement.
{"formula": "KReO4", "space_group": "I4_1/a", "property": "orbital make-up of the electronic states", "method": {"name": "r²SCAN, with Löwdin's projections of the states", "program": "our DFT code", "known_error": "In our tests on 61 crystals, our DFT code and VASP agreed within 0.05 eV on a centre and 1 point on a share nine times in ten, but another choice of orbitals often changes a share by 10 to 60% of itself, and typically moves a centre by 0.1 eV, or by 0.3 for an early metal's d and 0.7 for a metal's p."}, "notes": ["Our DFT code projects the states on free atoms' orbitals, made orthogonal by Löwdin's method, and our own script averages over energy, so counts and shares are approximate.", "A shell's centre is the mean energy of the middle 80% of its filled states, over all its element's atoms, and its marks are the means around their 10% and 90% points. Its count includes its share of the bonds, so a formally empty shell has one too.", "What a shell has below the lowest energy that is counted, as in the 2s bands of N, O and F, is left out, so its count can be short.", "Energies are from the valence-band top, and states are counted down to −12 eV, or −17 for K 3p. A shell may have gaps between its marks, so its centre is a mean and needn't be a level. Weight in a distant band can pull a mark far out, and the centre too.", "The shares of the highest filled and the lowest empty state are means over any states that are degenerate with them. Those within 0.3 eV can differ, since a flatter band nearby can outweigh that state.", "The rest of the states lies in shells that aren't named, such as most elements' outer s, or in no orbital, as between the atoms. Most metals' empty p shells aren't projected on, so their neighbours' counts and shares take in part of that weight.", "These states are calculated without spin–orbit coupling, which would split Re 5d.", "The remaining notes are on the crystal's structure and ground state.", "The gap in r²SCAN is typically 20 to 30% too narrow, by our tests."], "values": {"filled_shells": {"K 3p": {"electrons_per_atom": 6.0, "centre_eV": -10.11, "lower_mark_eV": -10.2, "upper_mark_eV": -10.1}, "Re 5d": {"electrons_per_atom": 3.9, "centre_eV": -3.87, "lower_mark_eV": -4.3, "upper_mark_eV": -3.5}, "O 2p": {"electrons_per_atom": 4.7, "centre_eV": -1.68, "lower_mark_eV": -4.1, "upper_mark_eV": -0.2}}, "shares_within_0.3_eV_of_the_valence_band_top_percent": {"O 2p": 98, "the rest": 1}, "shares_within_0.3_eV_of_the_conduction_band_bottom_percent": {"Re 5d": 49, "O 2p": 44, "the rest": 7}, "shares_of_the_highest_filled_state_percent": {"O 2p": 99, "the rest": 1}, "shares_of_the_lowest_empty_state_percent": {"Re 5d": 48, "O 2p": 40, "the rest": 12}}, "structure": {"origin_choice": 2, "cell": {"a": 5.699, "c": 12.495}, "sites": [["K", "4a", 0, 0.25, 0.125], ["Re", "4b", 0, 0.25, 0.625], ["O", "16f", 0.1244, 0.0336, 0.7039]], "relaxed_in": "r²SCAN", "starting_structure": "a measured one from the Crystallography Open Database"}, "ground_state": {"method": "r²SCAN", "program": "our DFT code", "energy_above_hull_meV_per_atom": 0, "magnetic_order": "none"}, "notes_on_the_results": {"notes": ["The highest energy at which K 3p holds most of the states is −10.03 eV, and the next band begins 5.55 eV above that.", "The remaining notes are on the crystal's structure and ground state.", "An estimate puts this formula's other structure higher. It rests on a stored DFT result in our DFT code's r²SCAN+rVV10, shifted by a fit to the scale of our DFT code's r²SCAN. Only the shift depends on a structure that a learned potential relaxed."]}, "run_times": {"this_property": ["Our DFT code, r²SCAN single point with density of states (12 atoms, 5×5×5 k-mesh, 11×11×11 k-mesh for the density of states): 14 s on 16 vCPUs (AMD EPYC)."]}}